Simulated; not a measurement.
{"material": "5 layers of WS₂, stacked as AbA BcB CbC BcB AbA", "series": ["5 layers of WS₂: the stacking changes"], "method": "Plane-wave PAW DFT in VASP, with static nuclei and a dipole correction, for a free-standing stack. It's relaxed in r²SCAN+rVV10 at 380 eV and 12×12 k-points, and again in each of rev-vdW-DF2, optB86b-vdW and LDA, on that method's own lattice. The lattice is the lone layer's. HSE06-D3(BJ) gives single points on the r²SCAN+rVV10 structures, at 350 eV and 6×6 k-points. Levels are generalised Kohn–Sham ones, on the mesh and the lines of symmetry, or for HSE06 on its mesh and at the main method's edges and valleys. Spin–orbit coupling is left out unless it's named, and starts with spin were tried in r²SCAN+rVV10. Each layer's type of structure is assumed, and it may never have been made in that form. The stacking is chosen, and keeps its threefold symmetry. It needn't be the lowest. The FFT grids are set by hand, so that compared runs share them, and VASP warns wherever one is under its accurate size.", "definitions": "A stacking's letters are its planes' sites from the bottom, with capitals for the anions and a space between layers. Two layers are parallel if the sites run the same way from the first plane of each to its second. The binding energy is against the layers alone on the same lattice, per area of one interface, and a spacing is between the facing planes of atoms. The potential's step is the electrostatic potential in the vacuum above less that below, and so is positive where the dipole points up. An electron's vacuum level is that much higher below than above. The polarisation is the dipole per area, which is ε₀ times the step. The moved electrons are those that cross the middle of a gap as the layers are put together.", "known_errors": ["Against measurements, r²SCAN+rVV10's mean absolute error, as a share of their mean, is 16% for the steps of BN's and four dichalcogenides' parallel stacks of 2 to 6 layers (chiefly Wang et al., arXiv:2108.07659, and Cao et al., arXiv:2407.20303; 14 values, mostly too low; 18% in changes between like cases, with 13 of 16 the right way; mark met); 0.3% for hexagonal layers' lattice constants, against their bulk crystals' (11 values, mostly too high; 2.2% in changes between like cases, with 53 of 53 the right way; mark met); 1.6% for the distances between layers' middles, against their bulk crystals' (13 values, mostly too high; 3.4% in changes between like cases, with 67 of 67 the right way; mark met). The marks are our own, and were set beforehand.", "r²SCAN+rVV10's steps are 10% off measured ones in bilayers and 20% in thicker stacks, for BN and dichalcogenides. It puts MoS₂'s above those of WS₂, MoSe₂ and WSe₂, where the one study of all four puts it lowest.", "The LDA has no long-range dispersion. Its binding energies in an early sample of bilayers differ from r²SCAN+rVV10's by 34% (144 cases, mostly below, and 50% at worst).", "Band edges and gaps weren't checked against measurements. These methods' gaps, HSE06's included, are usually under a free layer's quasiparticle gap."], "layers": [{"layer": "WS₂", "structure": "trigonal prismatic (H)", "r²SCAN+rVV10": {"own_lattice_constant_A": 3.173, "strain_percent": 0.0, "size_of_its_own_step_V": 0.0}}], "each_layer_against_the_one_below": ["parallel", "antiparallel", "antiparallel", "parallel"], "lattice_constant_A": {"r²SCAN+rVV10": 3.173, "rev-vdW-DF2": 3.17, "optB86b-vdW": 3.168, "LDA": 3.131}, "binding_energy_meV_per_A2": {"r²SCAN+rVV10": 22.52, "LDA": 12.39}, "spacings_from_the_bottom_A": {"r²SCAN+rVV10": [3.127, 3.126, 3.126, 3.127], "rev-vdW-DF2": [3.051, 3.055, 3.055, 3.051], "optB86b-vdW": [3.067, 3.074, 3.074, 3.067], "LDA": [2.941, 2.948, 2.948, 2.941]}, "potential's_step_mV": {"r²SCAN+rVV10": 0.0, "rev-vdW-DF2": 0.0, "optB86b-vdW": 0.0, "LDA": 0.0, "HSE06-D3(BJ)": 0.0}, "methods_agree_on_its_sign": "too small to tell", "polarisation_pC_per_m": {"r²SCAN+rVV10": 0.0, "rev-vdW-DF2": 0.0, "optB86b-vdW": 0.0, "LDA": 0.0, "HSE06-D3(BJ)": 0.0}, "rise_of_the_mean_potential_at_the_atoms_from_each_layer_to_the_next_mV": {"r²SCAN+rVV10": [-47.0, -0.3, 0.3, 47.0], "rev-vdW-DF2": [-52.4, -0.7, 0.7, 52.4], "rev-vdW-DF2 with spin–orbit coupling": [-51.9, -0.9, 0.9, 51.9], "optB86b-vdW": [-49.8, -0.7, 0.7, 49.8], "LDA": [-66.2, -1.0, 1.0, 66.2], "HSE06": [-42.1, -0.4, 0.4, 42.2]}, "electrons_moved_up_across_each_gap_1e12_per_cm2": {"r²SCAN+rVV10": [1.66, -0.02, 0.02, -1.66]}, "gap_eV": {"r²SCAN+rVV10": 1.243, "rev-vdW-DF2": 1.068, "rev-vdW-DF2 with spin–orbit coupling": 0.985, "optB86b-vdW": 1.1, "LDA": 0.943, "HSE06": 1.69}, "valence_and_conduction_edges_against_the_vacuum_above_eV": {"r²SCAN+rVV10": [-5.282, -4.039], "rev-vdW-DF2": [-5.313, -4.245], "rev-vdW-DF2 with spin–orbit coupling": [-5.308, -4.322], "optB86b-vdW": [-5.286, -4.186], "LDA": [-5.219, -4.276], "HSE06": [-5.49, -3.8]}, "their_places": {"r²SCAN+rVV10": ["Γ, with 5%, 26%, 38%, 26% and 5% on the layers from the bottom", "0.53 of the way from Γ to K, with 9%, 24%, 34%, 24% and 9% on the layers from the bottom"], "rev-vdW-DF2 with spin–orbit coupling": ["Γ, with 5%, 26%, 38%, 26% and 5% on the layers from the bottom", "0.53 of the way from Γ to K, with 17%, 25%, 16%, 25% and 17% on the layers from the bottom"], "HSE06": ["Γ, with 5%, 26%, 38%, 26% and 5% on the layers from the bottom", "K, with 50%, 0%, 0%, 0% and 50% on the layers from the bottom"]}, "r²SCAN+rVV10_structure": {"cell_A": [[2.7482, -1.5867, 0.0], [2.7482, 1.5867, 0.0], [0.0, 0.0, 43.0]], "fractional_positions": {"S": "0.0000 0.0000 0.1726; 0.0000 0.0000 0.2454; 0.3333 0.3333 0.3181; 0.3333 0.3333 0.3909; 0.6667 0.6667 0.4636; 0.6667 0.6667 0.5364; 0.3333 0.3333 0.6091; 0.3333 0.3333 0.6819; 0.0000 0.0000 0.7546; 0.0000 0.0000 0.8274", "W": "0.3333 0.3333 0.2090; 0.6667 0.6667 0.3545; 0.3333 0.3333 0.5000; 0.6667 0.6667 0.6455; 0.3333 0.3333 0.7910"}}, "run_times": ["r²SCAN+rVV10 relaxation in VASP, 3 runs (3 atoms): 62 to 98 s each on 8 vCPUs (AMD EPYC).", "r²SCAN+rVV10 relaxation in VASP (15 atoms): 807 s on 16 vCPUs (AMD EPYC).", "r²SCAN+rVV10 single point and bands in VASP (15 atoms): 283 s on 32 vCPUs (AMD EPYC).", "rev-vdW-DF2 relaxation in VASP, 3 runs (3 to 15 atoms): 80 to 375 s each on 8 vCPUs (AMD EPYC).", "rev-vdW-DF2 single point and bands in VASP (15 atoms): 358 s on 16 vCPUs (AMD EPYC).", "rev-vdW-DF2 single point and bands with spin–orbit coupling in VASP (15 atoms): 1,294 s on 32 vCPUs (AMD EPYC).", "optB86b-vdW relaxation in VASP, 3 runs (3 to 15 atoms): 68 to 481 s each on 8 vCPUs (AMD EPYC, Intel Xeon).", "optB86b-vdW single point and bands in VASP (15 atoms): 247 s on 16 vCPUs (AMD EPYC).", "LDA relaxation in VASP, 3 runs (3 to 15 atoms): 35 to 602 s each on 8 vCPUs (AMD EPYC).", "LDA single point and bands in VASP (15 atoms): 271 s on 16 vCPUs (AMD EPYC).", "r²SCAN+rVV10 single points with spin in VASP (15 atoms): 1,320 s on 16 vCPUs (Intel Xeon).", "r²SCAN+rVV10 single points of the layers, together and alone, in VASP (15 atoms): 419 s on 16 vCPUs (AMD EPYC).", "HSE06-D3(BJ) single point in VASP (15 atoms): 1,166 s on 32 vCPUs (Intel Xeon)."]}